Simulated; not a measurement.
{"formula": "Ta3Ru", "space_group": "Cmcm", "property": "orbital make-up of the electronic states", "method": {"name": "r²SCAN, with Löwdin's projections of the states", "program": "our DFT code", "known_error": "In our tests on 61 crystals, our DFT code and VASP agreed within 0.05 eV on a centre and 1 point on a share nine times in ten, but another choice of orbitals often changes a share by 10 to 60% of itself, and typically moves a centre by 0.1 eV, or by 0.3 for an early metal's d and 0.7 for a metal's p."}, "notes": ["Our DFT code projects the states on free atoms' orbitals, made orthogonal by Löwdin's method, and our own script averages over energy, so counts and shares are approximate.", "A shell's centre is the mean energy of the middle 80% of its filled states, over all its element's atoms, and its marks are the means around their 10% and 90% points. Its count includes its share of the bonds, so a formally empty shell has one too.", "Energies are from the Fermi level, and states are counted down to −12 eV, or −17 for Ta 5d. A shell may have gaps between its marks, so its centre is a mean and needn't be a level. Weight in a distant band can pull a mark far out, and the centre too.", "Densities of states are of both spins, and are converged to about 5%, except beside narrow peaks and in dips. Those at the Fermi level are averaged over about 0.1 eV, so beside a steep edge they take in its tail.", "The rest of the states lies in shells that aren't named, such as most elements' outer s, or in no orbital, as between the atoms. Most metals' empty p shells aren't projected on, so their neighbours' counts and shares take in part of that weight.", "These states are calculated without spin–orbit coupling, which would split Ta 5d."], "values": {"filled_shells": {"Ta 5d": {"electrons_per_atom": 4.0, "centre_eV": -2.34, "lower_mark_eV": -4.6, "upper_mark_eV": -0.6}, "Ru 4d": {"electrons_per_atom": 7.2, "centre_eV": -3.09, "lower_mark_eV": -4.7, "upper_mark_eV": -1.4}}, "states_at_the_fermi_level_per_eV_per_atom": 0.46, "mean_states_per_eV_per_atom_in_ranges_from_the_fermi_level": {"−1.5 to 0 eV": 0.93, "−0.3 to 0 eV": 0.52, "0 to 0.3 eV": 0.47, "0 to 1.5 eV": 0.83}, "shares_at_the_fermi_level_percent": {"Ta 5d": 67, "Ru 4d": 15, "the rest": 18}, "states_at_the_fermi_level_per_eV_per_atom_of_its_element": {"Ta 5d": 0.41, "Ru 4d": 0.27}}, "structure": {"cell": {"a": 6.477, "b": 9.064, "c": 4.553}, "sites": [["Ta", "4c", 0, 0.1224, 0.25], ["Ta", "8g", 0.2462, 0.3754, 0.25], ["Ru", "4c", 0, 0.6254, 0.25]], "relaxed_in": "r²SCAN", "starting_structure": "a calculated one from the Alexandria database"}, "ground_state": {"method": "r²SCAN", "program": "our DFT code", "energy_above_hull_meV_per_atom": 38, "magnetic_order": "none"}, "notes_on_the_results": {"notes": ["Within 1.5 eV of the Fermi level the density of states, per eV and atom and averaged over about 0.1 eV, is highest (1.52) at +1.15 eV. Within 1.5 eV of the Fermi level it is lowest (0.41) at +0.65 eV.", "The remaining notes are on the crystal's structure and ground state.", "The crystal lies 38 meV per atom above another structure of this formula, one from Alexandria in space group P4/mmm."]}, "run_times": {"this_property": ["Our DFT code, r²SCAN single point with density of states (8 atoms, 392 k-points, 2,535-point k-mesh for the density of states): 18 s on 16 vCPUs (Intel Xeon)."]}}